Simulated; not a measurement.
{"formula": "Ag4Au7Ga", "space_group": "P-1", "property": "relaxed structure and formation energy", "method": {"name": "r²SCAN", "program": "dft", "known_error": "On alloys and other crystals with few anions or none in our tests, it missed measured formation enthalpies by 0.05 eV per atom and volumes by 1.5% on average. Its competing phases and elements may have used any of our builds. Put on one zero, their energies agreed within 0.13 meV per atom in nine of ten, but about one magnetic run in fifty ended in another state."}, "notes": ["A learned potential took the relaxation's first steps, and DFT finished it. No distortion of lower symmetry was looked for, except any that an order of spins or orbitals brings, so the crystal may be unstable against one.", "The values with spin–orbit coupling rest on a further run, with no atom moved. All the others leave it out.", "The hull is built from a list of measured and predicted phases of these elements, in the same method. Most of those were relaxed by a learned potential and then loosely by DFT, which in a few left the potential's cell as it was.", "In our tests the cohesive energies of 22 transition metals missed by 0.4 eV per atom on average, and a compound carries its elements' errors in proportion.", "The states at the Fermi level are averaged over about 0.1 eV.", "A label such as Ag1 counts that element's sites, in the structure's order.", "The formation energy is relative to fcc Ag, fcc Au and α-Ga.", "Our list of phases has no other structure of this formula, so none was compared."], "structure": {"cell": {"a": 4.862, "b": 5.097, "c": 9.257, "alpha": 77.38, "beta": 86.98, "gamma": 82.38}, "sites": [["Ag", "2i", 0.1449, 0.0629, 0.6927], ["Ag", "2i", 0.402, 0.6903, 0.2283], ["Au", "1a", 0, 0, 0], ["Au", "2i", 0.2269, 0.6131, 0.5384], ["Au", "2i", 0.3099, 0.1626, 0.3841], ["Au", "2i", 0.4717, 0.2342, 0.0844], ["Ga", "1c", 0, 0.5, 0]], "relaxed_in": "r²SCAN", "before_relaxation": {"source": "a calculated one from the Alexandria database", "space_group": "P-1", "cell": {"a": 4.983, "b": 5.18, "c": 9.148, "alpha": 79.06, "beta": 89, "gamma": 81.35}, "sites": [["Ag", "2i", 0.1467, 0.0696, 0.6908], ["Ag", "2i", 0.397, 0.6904, 0.2299], ["Au", "1a", 0, 0, 0], ["Au", "2i", 0.2272, 0.6136, 0.5398], ["Au", "2i", 0.309, 0.1614, 0.3829], ["Au", "2i", 0.4737, 0.2329, 0.0819], ["Ga", "1c", 0, 0.5, 0]]}}, "values": {"formation_energy_eV_per_atom": -0.024, "energy_above_hull_meV_per_atom": 73, "cohesive_energy_eV_per_atom": 3.21, "band_gap_eV": 0.0, "states_at_fermi_level_per_eV_per_atom": 0.24, "unenhanced_sommerfeld_coefficient_mJ_per_K2_per_mol_of_atoms": 0.58, "density_g_per_cm3": 14.07, "volume_Å3_per_atom": 18.48, "magnetic_order": "none", "formation_energy_with_spin_orbit_eV_per_atom": -0.025, "band_gap_with_spin_orbit_eV": 0.0, "states_at_fermi_level_with_spin_orbit_per_eV_per_atom": 0.25, "dimensions_of_bonding": 3, "is_polar": false, "nearest_neighbours_Å": {"Au–Ga": 2.55, "Au–Au": 2.8, "Ag–Au": 2.81}, "neighbours": {"Ag1": "8 Au at 2.81 to 2.94 Å and 2 Ag at 2.88 and 2.92 Å", "Ag2": "8 Au at 2.84 to 3.04 Å, 2 Ag at 2.88 and 2.92 Å and 1 Ga at 3.33 Å", "Au1": "2 Ga at 2.55 Å (180° apart), 4 Au (2 at 2.83 and 2 at 2.94 Å) and 4 Ag (2 at 2.85 and 2 at 2.99 Å)", "Au2 and Au3": "6 Au at 2.80 to 2.97 Å and 5 Ag at 2.81 to 3.04 Å", "Au4": "2 Ga at 2.57 and 3.05 Å, 5 Au at 2.80 to 3.10 Å and 4 Ag (1 at 2.86, 2 at 2.88 and 1 at 2.90 Å)", "Ga": "6 Au (2 at 2.55, 2 at 2.57 and 2 at 3.05 Å) and 2 Ag at 3.33 Å"}, "lowest_mixture_of_other_formulas": [{"formula": "Ag2Au3", "space_group": "P4/m", "share_of_atoms": 0.625, "formation_energy_eV_per_atom": -0.071, "structure_is_from": "OQMD"}, {"formula": "Au3Ga2", "space_group": "Pnma", "share_of_atoms": 0.208, "formation_energy_eV_per_atom": -0.187, "structure_is_from": "Alexandria"}, {"formula": "AgAu", "space_group": "P4/mmm", "share_of_atoms": 0.167, "formation_energy_eV_per_atom": -0.079, "structure_is_by_analogy": true}], "energy_above_that_mixture_meV_per_atom": 73}, "notes_on_the_results": {"notes": ["No lower state came from starting with parallel spins."]}, "run_times": {"relaxation_and_ground_state": ["The learned potential PET-MAD, first guess at the structure, which DFT may not use (12 atoms): 14 s on 4 vCPUs (AMD EPYC).", "r²SCAN single point (12 atoms, 48 k-points, spin-polarised): 40 s on 4 vCPUs (Intel Xeon).", "r²SCAN single point, 4 runs (12 atoms): from 5 s (144 k-points, light settings) to 40 s (400 k-points) on 16 vCPUs, summing to 83 s.", "r²SCAN relaxation, 2 runs (12 atoms, 6 steps): 27 s (180 k-points) and 71 s (400 k-points) on 16 vCPUs (Intel Xeon).", "r²SCAN single point with band energies (12 atoms, 224 k-points, bands at 538 k-points): 49 s on 16 vCPUs (Intel Xeon).", "r²SCAN single point with density of states (12 atoms, 96 k-points, 768-point k-mesh for the density of states): 36 s on 16 vCPUs (Intel Xeon).", "r²SCAN+SOC single point with density of states (12 atoms, 96 k-points, 768-point k-mesh for the density of states): 58 s on 16 vCPUs (AMD EPYC).", "Together these used 90 vCPU-minutes."]}}